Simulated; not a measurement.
{"formula": "Sc2MgHf2", "space_group": "R-3m", "property": "Bader charges", "method": {"name": "r²SCAN, with Bader's analysis of the density", "program": "our DFT code", "known_error": "In our tests on over 100 crystals, our DFT code's and VASP's mean charges of an element differed by 0.01 e in the median, and by about 0.3 e at most, in perchlorates, where our DFT code's match a calculation with all the electrons."}, "notes": ["A Bader charge is not an oxidation state: in a salt it's usually smaller, and in an alloy it also counts how the atoms share the space.", "Our own script averages the atoms' charges, and gives any maximum of the density on a bond between two like atoms of a non-metal or metalloid to those atoms.", "Electrons between the atoms, as in an electride, count as an atom's unless the density has a maximum there.", "The values leave out spin–orbit coupling."], "caution": "The crystal's structure or ground state is in some doubt; see the notes after the results.", "structure": {"cell": {"a": 3.212, "c": 39.313}, "sites": [["Sc", "6c", 0, 0, 0.4023], ["Mg", "3a", 0, 0, 0], ["Hf", "6c", 0, 0, 0.1985]], "relaxed_in": "r²SCAN", "starting_structure": "a calculated one from the Alexandria database"}, "values": {"mean_charges_e": {"Sc": 0.8, "Mg": -0.55, "Hf": -0.52}, "mean_basin_volumes_Å3": {"Sc": 17.8, "Mg": 27.6, "Hf": 27.0}}, "ground_state": {"method": "r²SCAN", "program": "our DFT code", "energy_above_hull_meV_per_atom": 59, "magnetic_order": "antiferromagnetic"}, "notes_on_the_results": {"notes": ["The remaining notes are on the crystal's structure and ground state.", "DFT often gives a metal weak moments that the real one lacks, so this one's may not be real."]}, "run_times": {"this_property": ["Our DFT code, r²SCAN single point with Bader charges (10 atoms, 512 k-points, spin-polarised): 74 s on 16 vCPUs (Intel Xeon)."]}}